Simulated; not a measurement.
{"formula": "Ca2FeZnN", "space_group": "P4/mmm", "property": "magnetic ground state among collinear orders", "method": {"name": "r²SCAN", "program": "dft", "known_error": "On metals of V to Ni other than oxides and halides in our tests, it told rightly whether a magnet has a net moment or is an antiferromagnet in 82 of 96, made strong magnets' net moments 14% too large on average, and gave moments to 13 of 22 that have no magnetic order. Its competing phases and elements may have used any of our builds. Put on one zero, their energies agreed within 0.13 meV per atom in nine of ten, but about one magnetic run in fifty ended in another state."}, "notes": ["The moments are spins alone, and a site's is that within a sphere whose radius is about 0.4 of its atom's shortest bond.", "Plain r²SCAN's moments in the antiferromagnetic metals that we tested were about right where the measured ones are large, but 1 to 2 μB too high where those are about 2 μB or less. Plain r²SCAN also gives moments, small or large, to many metals that have no magnetic order.", "r²SCAN puts the magnetic metals Cr, Fe and Co too low in energy beside many of their compounds, so this crystal's energy above the hull may be too high."], "caution": "Some of these results are doubtful; see the notes after them.", "values": {"magnetic_order": "antiferromagnetic", "kind_of_order_is_decided_in_this_method": true, "net_moment_μB_per_formula_unit": 0.0, "site_moments_μB": {"Fe": [2.29, -2.29]}, "list_of_orders": [{"order": "the ground state's order (spins opposed in all of the Fe–Fe pairs at 3.73 Å and all at 5.02 Å)", "energy_meV_per_magnetic_atom": -221}, {"order": "spins opposed in all of the Fe–Fe pairs at 3.73 Å and none at 5.02 Å", "energy_meV_per_magnetic_atom": -207}, {"order": "spins opposed in none of the Fe–Fe pairs at 3.73 Å and all at 5.02 Å", "energy_meV_per_magnetic_atom": -90}, {"order": "spins opposed in all of the Fe–Fe pairs at 3.73 Å and half at 5.02 Å", "energy_meV_per_magnetic_atom": -89}, {"order": "parallel spins", "energy_meV_per_magnetic_atom": 0}]}, "structure": {"cell": {"a": 5.017, "c": 3.674}, "sites": [["Ca", "2e", 0, 0.5, 0.5], ["Fe", "1a", 0, 0, 0], ["Zn", "1c", 0.5, 0.5, 0], ["N", "1b", 0, 0, 0.5]], "relaxed_in": "r²SCAN", "starting_structure": "a calculated one from the Alexandria database"}, "ground_state": {"method": "r²SCAN", "program": "dft", "energy_above_hull_meV_per_atom": 99}, "notes_on_the_results": {"notes": ["By their coarse meshes of k-points, the list's energies can be several meV off.", "Spins are opposed in all of the Fe–Fe pairs at 3.67 Å and in all at 5.02 Å. The spins form alternating (111) layers, 2.6 Å apart. The pairs that N bridges at over 140° are Fe–N–Fe at 3.67 Å (180°), all opposed.", "This is the lowest state found from eight collinear starts. The list's distances and energies, per Fe, are from rougher runs with fewer k-points, on the structure relaxed from parallel spins. With the two compared states relaxed and with the full k-points, this state lies 234 meV per Fe below parallel spins. The list leaves out further states, from +4.9 up."]}}